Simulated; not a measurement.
{"formula": "Ag2B2SeS3", "space_group": "C2", "property": "point defect", "of": {"defect": "Se on S's site", "site": ["S", "2b", 0, 0.296, 0.5]}, "method": {"name": "HSE06 supercell at one k-point, with the atoms held where r²SCAN left them after a search in PBEsol, and corrected for its size", "program": "VASP 6.6.1, with our DFT code for the band gap and the permittivities, and pydefect 0.10.1 for the correction"}, "notes": ["An electron that might trap itself beside it wasn't sought. Only the nearest neighbours are listed, so longer bonds may be left out.", "The remaining notes are on the crystal's structure and ground state.", "r²SCAN puts Cu's and Ag's filled d levels too high, so such a compound's gap is typically 0.6 to 1.1 eV too narrow, and can close."], "caution": "Some of these results are doubtful; see the notes after them.", "values": {"host_band_gap_eV": 2.75, "stable_charges": [0], "transition_levels": []}, "structure": {"cell": {"a": 10.075, "b": 5.472, "c": 5.699, "beta": 121.21}, "sites": [["Ag", "4c", 0.1391, 0, 0.8991], ["B", "4c", 0.1289, 0.463, 0.3893], ["Se", "2a", 0, 0.6348, 0], ["S", "2b", 0, 0.296, 0.5], ["S", "4c", 0.2593, 0.2235, 0.3529]], "relaxed_in": "r²SCAN", "starting_structure": "a guess, made by putting other elements into a known structure and scaling its cell"}, "ground_state": {"method": "r²SCAN", "program": "our DFT code", "energy_above_hull_meV_per_atom": 83, "magnetic_order": "none"}, "notes_on_the_results": {"notes": ["Charges from +2 to −2 were calculated, in a supercell of 48 atoms whose images lie 9.8 Å apart. There, at one mean-value k-point, away from Γ, VASP relaxed 20 defect structures with PBEsol, and then, with r²SCAN, the best at each charge that the defect held. A relaxation stops, often at its first step in the second functional, once it is predicted to gain under 4 meV more in the first or 8 meV in the second, and that gain is counted. One that runs out of steps may have up to 50 meV left. The size correction (after Kumagai and Oba) uses a static permittivity of 9.3 to 10.5 by axis. Of two sites it is on the one that is lowest at a charge of 0, by 0.02 eV in PBEsol. Its other charges were started only there, and on another site its levels may differ.", "VASP then ran HSE06 on three of the defect's structures and on the perfect cell, with the atoms held. Those are the states that were stable in r²SCAN or might become so, and the hybrid hasn't tested any other charge. The valence-band top is the perfect cell's highest level, moved by r²SCAN's step from its k-point to the true top, and the gap of 2.7 eV is HSE06's by our DFT code.", "The defect is neutral at every Fermi level, with no level found in the gap. No positive state was found to be stable in the gap. No negative state was found to be stable in the gap (though the crossing (0/−1) lies only 0.12 eV inside the conduction band).", "Counting from the valence-band top, the study from r²SCAN's energies, in the same gap, has (0/−1) at 2.73 eV.", "At a charge of 0, it has 2 B at 2.09 Å and 2 Ag at 2.60 Å, where S had 2 B at 1.94 Å and 2 Ag at 2.54 Å.", "At a charge of −1 and −2 at least one starting structure didn't settle, or rearranged the whole cell, and is left out.", "HSE06 often makes so wide a gap too narrow, by a few tenths of an eV or, in the widest, by over 2 eV, so levels may lie further from one edge or both than is given, and one just inside the true gap may be missed."], "on_the_method": {"known_error": "This sort of defect wasn't checked systematically, but donors' levels deeper than 0.1 eV were 0.3 eV from measured ones on average, and anion vacancies' 0.5 eV."}}, "run_times": {"this_property": ["Our DFT code, r²SCAN single point (8 atoms, 72 k-points): 8 s on 4 vCPUs (Intel Xeon).", "Our DFT code, HSE06 single point with band energies (8 atoms, 75 k-points, bands at 6 k-points): 50 s on 16 vCPUs (Intel Xeon).", "Our DFT code, r²SCAN single point with band energies (8 atoms, 135 k-points, bands at 4 k-points): 12 s on 4 vCPUs (Intel Xeon).", "Our DFT code, r²SCAN DFPT Γ-point phonons, permittivity and Born charges with their ground state (8 atoms, 120 k-points, further k-points of its own for the field's response): 37 s on 16 vCPUs (AMD EPYC).", "pydefect, finite-size charge corrections, 19 runs: 2 s each on 4 vCPUs, summing to 38 s.", "Its runs, timed or not, include those on the perfect crystal, and the semilocal search for the defect's structures."]}}